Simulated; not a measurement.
{"formula": "SmRhBi", "space_group": "Pnma", "property": "electric field gradients and quadrupole couplings", "method": {"name": "r²SCAN", "program": "our DFT code", "known_error": "In our tests on 74 crystals, 83 quadrupole couplings of various elements lay typically 10% from the measured ones, and within 25% four times in five, though small ones can be far off."}, "notes": ["The gradients are for atoms at rest. Vzz is the tensor's principal value of largest size. A coupling is the size of eQVzz/h, for the isotope's tabulated quadrupole moment Q (Stone, IAEA, INDC(NDS)-0833, 2021, and for Bi arXiv:2503.19488). The gradients are calculated with harder PAW data than usual, which can change the gradients at elements other than Bi by about a tenth.", "Spin–orbit coupling is left out, which can move the gradients at and beside Bi. In our tests it moved some heavy elements' by next to nothing, and Bi's in Bi₂Se₃ by over half.", "In our tests on five metals of lanthanides with 4f in the core, each relaxed in both codes, our DFT code's and VASP's gradients at atoms other than the lanthanide and Pt differed by up to a quarter, and small ones and their asymmetries by more.", "Any hyperfine field from the 4f moments of Sm is left out.", "The remaining notes are on the crystal's structure and ground state.", "A real form can lie above another if it is made at high pressure or temperature. DFT can also misrank two forms, as r²SCAN puts rutile above anatase, and hcp Co above bcc.", "Sm is calculated as trivalent, with its 4f electrons held in the core, so their moment and levels are left out. Its PAW file is pslibrary's, regenerated with an added f projector that was set by agreement with VASP.", "The ground state's values with spin–orbit coupling are our DFT code's without it, plus the changes that VASP finds in r²SCAN, since our DFT code can't add it with our PAW files that hold 4f electrons in the core."], "caution": "Some of these results are doubtful; see the notes after them.", "structure": {"cell": {"a": 7.37, "b": 4.703, "c": 8.011}, "sites": [["Sm", "4c", 0.0124, 0.25, 0.1995], ["Rh", "4c", 0.2959, 0.25, 0.9196], ["Bi", "4c", 0.1876, 0.25, 0.591]], "relaxed_in": "r²SCAN", "starting_structure": "a calculated one from the Materials Project"}, "values": {"sites": {"Sm": {"Vzz_1e21_V_per_m2": null}, "Rh": {"Vzz_1e21_V_per_m2": 3.39, "asymmetry": 0.74}, "Bi": {"Vzz_1e21_V_per_m2": 19.2, "asymmetry": 0.1, "Vzz_axis": "at 81° to its shortest bond (to Rh)", "isotope": "209Bi", "quadrupole_coupling_size_MHz": 196, "highest_NQR_line_MHz": 32.6}}}, "ground_state": {"method": "r²SCAN", "program": "our DFT code", "energy_above_hull_meV_per_atom": 18, "magnetic_order_without_4f_moments": "none"}, "notes_on_the_results": {"notes": ["In 10²¹ V/m², Vzz comes out as −2.68 (asymmetry 0.76) at Sm. That isn't given as a value, since the 4f electrons are frozen as a round shell, which leaves out their own gradient.", "Among the atoms of Bi, Vzz lies along 2 different directions.", "By Löwdin's projections, Bi's p orbital along the axis of Vzz holds 1.15 electrons, and the two across it 1.20 each on average. These counts move charge from anions to cations, so they compare only between sites with like neighbours, and to about 0.03 electron. In our tests an imbalance of under 0.2 electron followed the gradient poorly.", "At Rh, a coarser mesh of k-points may change the gradient by up to a quarter, or by 0.04 × 10²¹ V/m² where it is small.", "The remaining notes are on the crystal's structure and ground state.", "The crystal lies 18 meV per atom above another structure of this formula, one from our own calculations in space group F-43m."]}, "run_times": {"this_property": ["Our DFT code, r²SCAN single point with electric field gradients, 2 runs (12 atoms, 800 eV cutoff): 30 s (320 k-points) and 53 s (672 k-points) on 16 vCPUs (AMD EPYC).", "Our DFT code, r²SCAN single point (12 atoms, 320 k-points): 16 s on 16 vCPUs (AMD EPYC).", "Together these used 26 vCPU-minutes."]}}